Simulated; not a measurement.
{"material": "amorphous SiO₂/largely crystalline HfO₂ with an oxide layer of 50% Bi and 50% Ca", "family": "dipole layers between amorphous silica and largely crystalline hafnia", "design": {"dopant": "Ca", "codopant": "Bi", "share": 50}, "added_cations_1e14_per_cm2": {"Bi": 3.63, "Ca": 3.63}, "method": "Learned potentials made this structure. NEP89 quenched the two films, and PET-MAD relaxed them, and then, with every mass set to 25 u, melted the middle of the stack at 5000 K, held it at 3200 K for 4.5 ps, cooled it to 1400 K in 9 ps and then to 100 K, and relaxed it. r²SCAN at 500 eV (PAW, Γ point, dipole correction) then relaxed it for up to 12 steps, towards 0.12 eV/Å. Atoms tagged 0 stayed where the potentials put them, and those tagged 2 moved as one body. The undoped stacks' and crystalline oxides' values were calculated beforehand in the DFT code, with the same PAW files. A threshold shift is the vacuum step of a blank, which is the same stack with a layer of HfO₂, less this stack's.", "check_against_measurements": "This method missed its check: for six elements, differences between mean shifts were 0.32 V off, where 0.25 was allowed and predicting no change gives 0.44. That supports a large change's direction, and not its size. The other quantities are unchecked. No measured shift was compared for Bi. No measured shift was compared for Ca.", "limits": "There is no silicon channel, gate metal or fixed charge, and the layer was put at the interface by hand. The potentials have no explicit long-range electrostatics. PET-MAD's energies favour large dipoles more than r²SCAN's do, so it probably exaggerates differences between layers. The slab's free faces can set its gap. The melt's height is fixed by an assumed volume for each oxide, which the added thickness mostly repeats.", "note": "This is one small glass. Its step scatters from glass to glass by 0.6 to 1.2 V, depending on the layer, so only the mean of many is a prediction. A state's shares are as the DFT code divides it among the atoms, and another division would give other shares.", "zero_of_the_shifts": "The blank only adds HfO₂ to HfO₂, which should shift nothing, yet its vacuum step lies 0.26 ± 0.05 V from that of the stack with no layer, for an unknown cause. So the zero of these shifts is unsure by about that much, and those from the blank were mostly more negative than the measured ones.", "threshold_shift_of_all_cells_V": {"mean": -0.897, "standard_error": 0.081, "cells": 127, "mean_from_the_stack_with_no_layer": -0.626}, "r2SCAN": {"vacuum_step_hafnia_less_silica_eV": 0.785, "slab_gap_eV": 2.847, "highest_filled_state_shares": {"Si": 0.0, "O": 0.95, "Hf": 0.05, "Ca": 0.0, "Bi": 0.0}, "lowest_empty_state_shares": {"Si": 0.04, "O": 0.43, "Hf": 0.0, "Ca": 0.01, "Bi": 0.52}, "threshold_shift_V": -2.401, "largest_force_left_eV_per_angstrom": 0.109, "dopants": {"Bi": {"effective_coordination_number": 3.52, "oxygen_bond_angstrom": 2.191, "share_of_its_oxygens_on_Si": 0.53, "share_of_its_oxygens_on_Hf": 0.53}, "Ca": {"effective_coordination_number": 4.15, "oxygen_bond_angstrom": 2.304, "share_of_its_oxygens_on_Si": 0.8, "share_of_its_oxygens_on_Hf": 0.27}}, "Si_O_Si_bridges": 39, "oxygens_on_one_Si": 18, "O_O_bonds": 0}, "structure_from_the_learned_potentials": {"cell_angstrom": [10.5, 10.5, 29.0], "elements": "Si O Si O O O O O O Si O O O O Si Si O Si O Si O O O O Si O Si Si O O Si O O Si Si Si O O O Si O Si O O O Si Si Si Si O O O O O O O O O O O Si Si O O Si O O Si O O O O Hf O O O O O O O O O O O Hf Hf Hf O Hf O O O O O Hf Hf O O Hf O Hf O O O Hf O O O O Hf Hf O O Hf O O O O Hf Hf O O Hf Hf O O Hf O O Hf O O O Hf Hf O O O Hf O Hf O Hf O Ca Bi O O O Bi O Bi O O Ca Ca O O Bi O O Ca", "tags": "111010101100101011100001100001100000100110101101111001101110001000011100111121222112111212221112212122221211222122212111211211122111122112212222111111111111111111", "positions_angstrom": [[3.348, 3.393, 14.247], [0.2, 0.853, 10.467], [2.561, 7.89, 16.514], [9.895, 1.526, 6.188], [7.13, 4.185, 12.447], [2.95, 8.216, 5.465], [6.985, 6.797, 12.624], [3.954, 6.67, 8.89], [0.21, 6.67, 11.987], [0.804, 0.336, 11.967], [7.539, 0.433, 5.419], [5.524, 9.154, 5.39], [4.109, 7.576, 16.015], [8.316, 4.594, 7.831], [6.305, 9.716, 10.828], [4.426, 3.384, 8.713], [2.32, 4.795, 11.565], [6.972, 5.286, 8.608], [1.912, 2.668, 10.38], [0.412, 2.685, 6.73], [1.203, 8.597, 7.377], [1.874, 0.763, 8.355], [1.94, 2.366, 6.314], [6.384, 6.738, 7.985], [6.408, 8.18, 13.241], [10.326, 4.081, 6.166], [7.068, 9.426, 5.861], [8.041, 10.284, 8.46], [0.317, 2.795, 8.359], [5.57, 8.491, 9.913], [0.462, 2.314, 14.466], [9.375, 7.399, 7.411], [2.1, 6.208, 6.96], [9.219, 7.242, 5.793], [4.06, 9.236, 6.12], [2.875, 1.327, 7.165], [0.301, 1.276, 13.176], [3.12, 4.274, 8.385], [8.546, 5.795, 5.468], [6.537, 5.47, 11.755], [5.111, 0.239, 11.05], [1.636, 7.568, 6.187], [7.006, 9.332, 12.232], [5.764, 4.244, 8.36], [7.202, 5.551, 10.186], [3.108, 3.406, 11.238], [8.265, 1.59, 6.296], [5.172, 7.69, 8.551], [0.687, 8.047, 11.219], [4.405, 3.142, 10.308], [7.593, 10.195, 9.965], [0.289, 7.352, 5.26], [3.415, 0.221, 6.121], [4.896, 5.612, 11.676], [4.648, 2.748, 14.904], [9.588, 9.929, 8.124], [5.786, 9.84, 18.416], [3.479, 2.836, 12.692], [0.192, 9.325, 12.104], [7.849, 1.303, 7.875], [10.303, 8.498, 8.174], [2.657, 5.803, 8.434], [1.316, 5.914, 9.317], [7.112, 9.356, 7.493], [8.732, 4.411, 6.287], [4.313, 8.902, 7.671], [8.168, 8.371, 5.259], [1.014, 1.745, 9.403], [2.084, 2.495, 14.819], [10.482, 8.164, 9.746], [4.19, 2.051, 7.811], [7.878, 3.098, 5.794], [6.217, 9.727, 16.356], [3.202, 4.967, 14.601], [1.139, 8.448, 19.73], [7.022, 8.076, 17.354], [0.754, 4.173, 23.74], [7.977, 4.727, 17.758], [4.256, 4.173, 23.74], [0.755, 9.422, 23.741], [9.507, 1.764, 21.731], [4.181, 0.426, 20.154], [6.094, 5.333, 15.58], [7.756, 9.421, 23.74], [6.013, 1.176, 19.484], [4.334, 5.58, 16.471], [5.95, 7.989, 19.187], [4.257, 9.422, 23.74], [2.494, 6.82, 19.606], [6.006, 9.739, 21.921], [6.004, 1.766, 21.731], [9.507, 9.738, 21.92], [7.546, 2.736, 19.409], [4.582, 0.105, 15.52], [9.504, 5.063, 19.205], [2.505, 8.271, 23.311], [4.252, 6.982, 23.678], [10.225, 3.216, 18.932], [9.507, 3.022, 23.313], [0.828, 5.593, 20.048], [4.256, 5.607, 22.21], [7.758, 4.172, 23.741], [7.758, 6.98, 23.681], [4.257, 1.732, 23.687], [9.559, 8.51, 19.539], [2.506, 4.491, 21.922], [1.519, 7.693, 15.315], [4.93, 2.997, 19.652], [9.507, 4.486, 21.918], [6.006, 3.021, 23.314], [9.507, 8.271, 23.312], [7.82, 0.413, 20.152], [0.756, 6.98, 23.684], [4.257, 0.36, 22.215], [2.5, 7.017, 21.727], [3.997, 5.519, 20.079], [0.757, 1.731, 23.686], [9.571, 10.207, 18.289], [7.529, 6.298, 16.601], [2.527, 10.033, 19.261], [2.508, 1.769, 21.732], [2.784, 1.344, 18.136], [9.478, 1.512, 19.584], [2.506, 3.023, 23.315], [0.771, 0.57, 20.09], [3.871, 8.33, 19.545], [4.115, 1.771, 16.63], [6.007, 4.489, 21.922], [6.007, 7.015, 21.728], [6.379, 4.356, 19.217], [7.673, 8.27, 20.028], [5.668, 6.051, 18.112], [8.847, 5.996, 15.233], [7.757, 0.357, 22.213], [0.756, 5.608, 22.211], [3.713, 3.826, 17.324], [5.802, 1.658, 17.494], [7.756, 1.73, 23.683], [0.758, 0.359, 22.214], [7.757, 5.448, 20.166], [7.758, 5.606, 22.211], [9.509, 7.014, 21.729], [6.006, 8.272, 23.31], [2.507, 9.743, 21.923], [4.274, 0.425, 13.213], [2.858, 3.229, 19.395], [6.751, 8.444, 14.773], [4.788, 8.404, 12.977], [7.81, 0.267, 16.002], [9.748, 10.117, 16.14], [2.399, 0.272, 11.878], [0.33, 4.918, 10.802], [10.308, 3.731, 14.093], [2.514, 6.529, 17.556], [7.901, 4.045, 14.432], [3.338, 9.776, 10.085], [10.311, 1.597, 15.759], [2.371, 9.258, 17.373], [3.444, 6.761, 12.718], [9.529, 6.936, 18.346], [2.309, 8.019, 11.088], [0.367, 5.995, 14.505]]}, "structure_after_r2SCAN": {"cell_angstrom": [10.5, 10.5, 29.0], "elements": "Si O Si O O O O O O Si O O O O Si Si O Si O Si O O O O Si O Si Si O O Si O O Si Si Si O O O Si O Si O O O Si Si Si Si O O O O O O O O O O O Si Si O O Si O O Si O O O O Hf O O O O O O O O O O O Hf Hf Hf O Hf O O O O O Hf Hf O O Hf O Hf O O O Hf O O O O Hf Hf O O Hf O O O O Hf Hf O O Hf Hf O O Hf O O Hf O O O Hf Hf O O O Hf O Hf O Hf O Ca Bi O O O Bi O Bi O O Ca Ca O O Bi O O Ca", "tags": "111010101100101011100001100001100000100110101101111001101110001000011100111121222112111212221112212122221211222122212111211211122111122112212222111111111111111111", "positions_angstrom": [[3.33, 3.047, 14.168], [0.135, 0.816, 10.423], [2.526, 7.448, 16.242], [9.895, 1.526, 6.188], [7.193, 4.053, 12.352], [2.95, 8.216, 5.465], [7.001, 6.696, 12.517], [3.954, 6.67, 8.89], [0.085, 6.539, 11.919], [0.74, 0.209, 11.888], [7.539, 0.433, 5.419], [5.524, 9.154, 5.39], [4.066, 7.142, 15.723], [8.316, 4.594, 7.831], [6.308, 9.671, 10.799], [4.426, 3.384, 8.713], [2.278, 4.717, 11.565], [6.972, 5.275, 8.599], [1.892, 2.627, 10.338], [0.412, 2.685, 6.73], [1.203, 8.597, 7.377], [1.874, 0.763, 8.355], [1.94, 2.366, 6.314], [6.382, 6.71, 7.932], [6.399, 8.06, 13.125], [10.326, 4.081, 6.166], [7.068, 9.426, 5.861], [8.041, 10.284, 8.46], [0.317, 2.795, 8.359], [5.624, 8.431, 9.873], [0.437, 2.011, 14.482], [9.375, 7.399, 7.411], [2.1, 6.208, 6.96], [9.219, 7.242, 5.793], [4.06, 9.236, 6.12], [2.875, 1.327, 7.165], [0.246, 1.103, 13.119], [3.12, 4.274, 8.385], [8.546, 5.795, 5.468], [6.54, 5.342, 11.727], [5.078, 0.149, 10.998], [1.636, 7.568, 6.187], [7.02, 9.252, 12.177], [5.764, 4.244, 8.36], [7.202, 5.518, 10.161], [3.082, 3.343, 11.21], [8.265, 1.59, 6.296], [5.188, 7.664, 8.524], [0.647, 7.917, 11.229], [4.391, 3.103, 10.291], [7.585, 10.205, 9.956], [0.289, 7.352, 5.26], [3.415, 0.221, 6.121], [4.896, 5.439, 11.704], [4.623, 2.264, 14.686], [9.588, 9.929, 8.124], [5.653, 9.318, 18.301], [3.365, 2.614, 12.591], [0.113, 9.211, 12.059], [7.849, 1.303, 7.875], [10.303, 8.498, 8.174], [2.657, 5.803, 8.434], [1.315, 5.891, 9.306], [7.112, 9.356, 7.493], [8.732, 4.411, 6.287], [4.313, 8.902, 7.671], [8.168, 8.371, 5.259], [0.989, 1.702, 9.393], [2.077, 2.157, 14.779], [10.515, 8.132, 9.722], [4.19, 2.051, 7.811], [7.878, 3.098, 5.794], [6.15, 9.433, 16.278], [3.234, 4.607, 14.517], [0.998, 7.863, 19.441], [6.934, 7.687, 17.174], [0.623, 3.561, 23.465], [7.878, 4.133, 17.48], [4.125, 3.561, 23.465], [0.624, 8.81, 23.466], [9.376, 1.152, 21.456], [4.034, -0.122, 19.904], [6.096, 4.959, 15.442], [7.625, 8.809, 23.465], [5.889, 0.626, 19.297], [4.343, 5.177, 16.318], [5.848, 7.478, 19.043], [4.126, 8.81, 23.465], [2.359, 6.277, 19.334], [5.876, 9.127, 21.646], [5.873, 1.154, 21.456], [9.376, 9.126, 21.645], [7.437, 2.178, 19.166], [4.466, -0.334, 15.36], [9.376, 4.429, 18.967], [2.374, 7.659, 23.036], [4.122, 6.369, 23.403], [10.127, 2.616, 18.697], [9.376, 2.41, 23.038], [0.696, 5.017, 19.752], [4.125, 4.994, 21.935], [7.627, 3.56, 23.466], [7.627, 6.368, 23.406], [4.126, 1.12, 23.412], [9.428, 7.929, 19.269], [2.375, 3.879, 21.647], [1.536, 7.328, 14.987], [4.812, 2.432, 19.402], [9.376, 3.874, 21.643], [5.875, 2.409, 23.039], [9.376, 7.659, 23.037], [7.706, -0.171, 19.88], [0.625, 6.368, 23.41], [4.126, -0.252, 21.94], [2.369, 6.405, 21.452], [3.819, 4.902, 19.784], [0.626, 1.119, 23.411], [9.475, 9.612, 18.016], [7.563, 5.911, 16.54], [2.398, 9.504, 19.019], [2.377, 1.157, 21.457], [2.673, 0.838, 17.902], [9.358, 0.913, 19.316], [2.375, 2.411, 23.04], [0.642, -0.022, 19.821], [3.735, 7.764, 19.319], [4.001, 1.32, 16.454], [5.876, 3.877, 21.647], [5.876, 6.403, 21.454], [6.269, 3.776, 18.921], [7.588, 7.691, 19.856], [5.636, 5.615, 17.968], [8.753, 5.708, 15.057], [7.626, -0.256, 21.938], [0.625, 4.996, 21.936], [3.762, 3.371, 17.117], [5.709, 1.036, 17.267], [7.625, 1.118, 23.408], [0.627, -0.253, 21.939], [7.63, 4.845, 19.898], [7.627, 4.994, 21.936], [9.378, 6.402, 21.454], [5.875, 7.66, 23.036], [2.376, 9.131, 21.648], [4.229, 0.246, 13.153], [2.74, 2.737, 19.204], [6.719, 8.272, 14.652], [4.788, 8.278, 12.794], [7.76, -0.008, 15.892], [9.634, 9.711, 15.876], [2.328, 0.129, 11.754], [0.308, 4.81, 10.724], [10.274, 3.433, 14.18], [2.44, 6.08, 17.253], [7.826, 3.697, 14.379], [3.329, 9.549, 10.121], [10.331, 1.189, 15.727], [2.292, 8.776, 17.129], [3.454, 6.611, 12.831], [9.318, 6.334, 18.061], [2.265, 7.846, 11.184], [0.251, 5.676, 14.351]]}, "run_times": ["melt and quench of 2 cells with the learned potential PET-MAD, 64 runs (162 atoms): 3,067 to 6,773 s each on 4 vCPUs (AMD EPYC, Intel Xeon).", "r²SCAN relaxation, 128 runs (162 atoms): 112 to 903 s each on 16 vCPUs (AMD EPYC, Intel Xeon).", "HSE06 single point, 4 runs (162 atoms): 463 to 796 s each on 16 vCPUs (AMD EPYC)."]}